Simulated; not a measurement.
{"formula": "NdAlGe2O7", "space_group": "P2_1/c", "property": "relaxed structure and formation energy", "method": {"name": "r²SCAN", "program": "our DFT code", "known_error": "On compounds of trivalent lanthanides with 4f in the core in our tests, it missed measured volumes by 1.5% and five formation enthalpies by 0.1 eV per atom on average. Its competing phases and elements may have used any of our builds. Put on one zero, their energies agreed within 0.13 meV per atom in nine of ten, but about one magnetic run in fifty ended in another state."}, "notes": ["A learned potential took the relaxation's first steps, and DFT finished it. No distortion of lower symmetry was looked for, except any that an order of spins or orbitals brings, so the crystal may be unstable against one.", "The hull is built from a list of measured and predicted phases of these elements, in the same method. Most of those were relaxed by a learned potential and then loosely by DFT, which in a few left the potential's cell as it was.", "A label such as Ge1 counts that element's sites, in the structure's order.", "The formation energy is relative to double hcp Nd, fcc Al, diamond Ge and O₂ molecules.", "Our list of phases has no other structure of this formula, so none was compared.", "Nd is calculated as trivalent, with its 4f electrons held in the core, so their moment and levels are left out. Its PAW file is pslibrary's, regenerated with an added f projector that was set by agreement with VASP.", "Holding 4f in the core leaves false steps in formation energy from one lanthanide to the next. In our tests against measurement, and relative to La₂O₃, the sesquioxides in plain r²SCAN are bound too weakly by 0.4 eV for each Pr, 0.25 for Nd and 0.1 for Sm, and too strongly by up to 0.1 for Tb to Er and 0.2 for Tm. Gd's and Lu's, with 4f in the valence, are 0.15 and 0.2 too weak on that scale. The steps are smaller in alloys. The energy above the hull mostly cancels these steps. A frozen 4f shell overstates the lanthanides' contraction. In our r²SCAN tests against measured cells, insulators' volumes were typically 2% too large with Pr or Nd and 1 to 2% too small with Dy to Tm, against 0.5% too large with Y, La or Lu.", "The gap in r²SCAN is usually too narrow, but the 4f levels that are left out, above all Pr's and Tb's, can really lie inside a wide gap, and make the real one narrower still."], "values": {"formation_energy_eV_per_atom": -2.646, "energy_above_hull_meV_per_atom": 0, "band_gap_eV": 4.2, "gap_is_direct": false, "least_direct_gap_eV": 4.5, "density_g_per_cm3": 5.32, "volume_Å3_per_atom": 12.16, "magnetic_order_without_4f_moments": "none", "dimensions_of_bonding": 3, "is_polar": false, "nearest_neighbours_Å": {"Ge–O": 1.71, "Al–O": 1.78, "Nd–O": 2.36}, "neighbours": {"Nd": "9 O at 2.36 to 2.71 Å", "Al": "5 O at 1.78 to 1.93 Å [distorted AlO₅ trigonal bipyramid]", "Ge1 and Ge2": "4 O at 1.71 to 1.81 Å [GeO₄ tetrahedron, angles 94 to 125°]", "O1": "1 Ge at 1.78 Å, 1 Al at 1.83 Å (Ge–O–Al 129°) and 2 Nd at 2.51 and 2.71 Å", "O2, O4 and O7": "1 Ge at 1.74 to 1.75 Å, 1 Al at 1.79 to 1.93 Å (Ge–O–Al 125 to 138°) and 1 Nd at 2.48 to 2.66 Å", "O3": "1 Ge at 1.74 Å, 1 Al at 1.78 Å (Ge–O–Al 139°) and 1 Nd at 2.36 Å", "O5": "2 Ge at 1.77 and 1.81 Å (127° apart) and 1 Nd at 2.63 Å", "O6": "1 Ge at 1.71 Å and 2 Nd at 2.36 and 2.44 Å"}, "shortest_distances_of_other_pairs_Å": {"Ge–Ge": 3.21, "Nd–Ge": 3.22, "Al–Ge": 3.26, "Nd–Al": 3.36}, "lowest_mixture_of_other_formulas": [{"formula": "Nd2Ge2O7", "space_group": "P1", "share_of_atoms": 0.5, "formation_energy_eV_per_atom": -2.77, "structure_is_by_analogy": true}, {"formula": "Al2GeO5", "space_group": "P-1", "share_of_atoms": 0.364, "formation_energy_eV_per_atom": -2.762, "structure_is_by_analogy": true}, {"formula": "GeO2", "space_group": "P4_2/mnm", "share_of_atoms": 0.136, "formation_energy_eV_per_atom": -1.818, "structure_is_from": "the Materials Project"}], "energy_above_that_mixture_meV_per_atom": -9}, "structure": {"cell": {"a": 7.238, "b": 6.536, "c": 12.754, "beta": 117.55}, "sites": [["Nd", "4e", 0.2363, 0.1473, 0.4741], ["Al", "4e", 0.2133, 0.103, 0.7301], ["Ge", "4e", 0.2093, 0.6571, 0.4508], ["Ge", "4e", 0.3018, 0.59, 0.7197], ["O", "4e", 0.0046, 0.6622, 0.9149], ["O", "4e", 0.1606, 0.6814, 0.1873], ["O", "4e", 0.2023, 0.051, 0.8644], ["O", "4e", 0.2237, 0.1156, 0.277], ["O", "4e", 0.2473, 0.5026, 0.5736], ["O", "4e", 0.407, 0.6763, 0.9761], ["O", "4e", 0.4283, 0.1216, 0.6979]], "relaxed_in": "r²SCAN", "before_relaxation": {"source": "a calculated one from the Materials Project", "space_group": "P2_1/c", "cell": {"a": 7.237, "b": 6.54, "c": 12.746, "beta": 117.55}, "sites": [["Nd", "4e", 0.2365, 0.1479, 0.4741], ["Al", "4e", 0.2129, 0.1022, 0.7299], ["Ge", "4e", 0.2089, 0.6575, 0.4505], ["Ge", "4e", 0.302, 0.5896, 0.7201], ["O", "4e", 0.0045, 0.6612, 0.915], ["O", "4e", 0.1603, 0.6817, 0.1876], ["O", "4e", 0.2024, 0.051, 0.8643], ["O", "4e", 0.2237, 0.117, 0.277], ["O", "4e", 0.2475, 0.5025, 0.5736], ["O", "4e", 0.4067, 0.6754, 0.9752], ["O", "4e", 0.4276, 0.1208, 0.6975]]}}, "notes_on_the_results": {"notes": ["Through its 9 O, Nd shares edges with 2 Nd, 3 Al and 2 Ge, and corners with 6 Ge. Through its 5 O, Al shares edges with 3 Nd, and corners with 5 Ge. Through its 4 O, Ge1 shares edges with 2 Nd, and corners with 2 Nd, 2 Al and 1 Ge (Ge–O–Ge 127°). Through its 4 O, Ge2 shares corners with 4 Nd, 3 Al and 1 Ge (Ge–O–Ge 127°).", "The relaxed crystal is itself among the listed phases, one from the Materials Project, and the Materials Project or the COD lists a sample in its space group.", "No moments survive from a start with parallel spins.", "The band gap is indirect, from the zone-boundary point k = (0.5, 0, 0) to Γ. The least direct gap lies at Γ. Here k is in the reciprocal axes of the conventional cell."]}, "run_times": {"relaxation_and_ground_state": ["The learned potential PET-OMat, first guess at the structure, which DFT may not use (44 atoms): 13 s on 4 vCPUs (AMD EPYC).", "Our DFT code, r²SCAN single point (44 atoms, 18 k-points, spin-polarised): 32 s on 4 vCPUs (Intel Xeon 6975P-C).", "Our DFT code, r²SCAN single point (44 atoms, 80 k-points): 19 s on 16 vCPUs (AMD EPYC).", "Our DFT code, r²SCAN relaxation (44 atoms, 18 k-points, 5 steps): 4 s on one H100 GPU.", "Our DFT code, r²SCAN single point with band energies, 2 runs (44 atoms, 18 k-points): 15 s (bands at 20 k-points) and 26 s (bands at 73 k-points) on 16 vCPUs (AMD EPYC).", "Together these used 19 vCPU-minutes and 4 s of an H100."]}}